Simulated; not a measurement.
{"formula": "PtPb", "space_group": "P6_3/mmc", "property": "relaxed structure and ground state", "method": {"name": "SCAN", "program": "VASP 6.6.1", "in_general": "The crystal is relaxed with density functional theory in VASP, a plane-wave PAW code, using SCAN, a meta-GGA functional, with spin. DFT starts from a learned potential's guess (PET-MAD or PET-OMat) where that lies near the starting structure, and from the starting structure too where the guess goes far. A few collinear magnetic orders are tried wherever a moment survives, and the relaxation keeps the starting symmetry unless such an order lowers it. All this is at 0 K, for perfectly ordered crystals, without zero-point energy, spin–orbit coupling, a Hubbard U or long-range dispersion forces. VASP gives the energies, forces and stresses, and our own optimiser moves the atoms and the cell, with the stress corrected for the finite cutoff."}, "structure": {"cell": {"a": 4.304, "c": 5.455}, "sites": [["Pt", "2a", 0, 0, 0], ["Pb", "2c", "1/3", "2/3", 0.25]], "relaxed_in": "SCAN", "starting_structure": "a calculated one from the Materials Project", "before_relaxation": {"space_group": "P6_3/mmc", "cell": {"a": 4.327, "c": 5.525}, "sites": [["Pt", "2a", 0, 0, 0], ["Pb", "2c", "1/3", "2/3", 0.25]]}}, "values": {"volume_Å3_per_atom": 21.88, "density_g_per_cm3": 15.26, "formation_energy_eV_per_atom": -0.264, "band_gap_eV": 0.0, "magnetic_order": "none"}, "notes_on_the_results": {"notes": ["Relaxed PtPb: space group P6_3/mmc, 4 atoms in the primitive cell, 21.88 Å³ per atom, 15.26 g/cm³", "Neighbours: Pt has 2 Pt at 2.73 Å and 6 Pb at 2.83 Å. Pb has 6 Pt at 2.83 Å. The shortest Pb–Pb distance is 3.69 Å.", "Formation energy: −0.264 eV per atom, from fcc Pt (space group Fm-3m, ferromagnetic in SCAN, unlike the real metal) and fcc Pb (space group Fm-3m).", "Magnetism: no moments. No lower state came from starting with parallel or opposed spins.", "Band gap (SCAN): none, so it is a metal. The density of states at the Fermi level, averaged over about 0.1 eV, is 0.47 per eV per atom."]}, "run_times": {"this_calculation": ["VASP, SCAN single point, 8 runs (light settings): from 49 s (4 atoms, 384 k-points) to 7.7 min (8 atoms, 192 k-points, spin-polarised) on 4 vCPUs (AMD EPYC), summing to 31 min.", "The learned potential PET-OMat, finite-difference Hessian to precondition DFT's relaxation, 2 runs (4 atoms): 12 to 13 s each on 4 vCPUs.", "VASP, SCAN relaxation (4 atoms, 294 k-points, 4 steps): 2.9 min on 4 vCPUs (AMD EPYC).", "VASP, SCAN relaxation (4 atoms, 1,470 k-points, 3 steps): 4.5 min on 16 vCPUs (AMD EPYC).", "VASP, SCAN single point with band energies (4 atoms, 567 k-points, bands at 114 k-points): 3.1 min on 4 vCPUs (AMD EPYC).", "Together these used 3.7 vCPU-hours."]}}